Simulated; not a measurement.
{"formula": "Cs2Mn3InF12", "space_group": "R-3m", "property": "relaxed structure and formation energy", "method": {"name": "r²SCAN+U (U = 1.7 eV on Mn)", "program": "dft", "known_error": "On oxides and halides with a U in our tests, it missed measured formation enthalpies by 0.03 eV per atom and volumes by 1% on average. Its competing phases and elements may have used any of our builds. Put on one zero, their energies agreed within 0.13 meV per atom in nine of ten, but about one magnetic run in fifty ended in another state."}, "notes": ["A learned potential took the relaxation's first steps, and DFT finished it. No distortion of lower symmetry was looked for, except any that an order of spins or orbitals brings, so the crystal may be unstable against one.", "The hull is built from a list of measured and predicted phases of these elements, in the same method. Most of those were relaxed by a learned potential and then loosely by DFT, which in a few left the potential's cell as it was.", "The energies of the metals with a U, and of O₂, F₂ and Cl₂, each have a shift that is fitted to measured formation enthalpies.", "In our tests on fluorides of Cr and Co, the method favoured the metal's higher valence by about 0.2 eV per metal atom, which bears on the energy above the hull.", "A label such as F1 counts that element's sites, in the structure's order.", "The formation energy is relative to bcc Cs, Mn's fitted energy, tetragonal In and F₂'s fitted energy.", "Our list of phases has no other structure of this formula, so none was compared.", "r²SCAN+U can choose the wrong magnetic order, or give one to a crystal that really has none."], "caution": "Some of these results are doubtful; see the notes after them.", "structure": {"cell": {"a": 7.505, "c": 19.185}, "sites": [["Cs", "6c", 0, 0, 0.3819], ["Mn", "9d", 0.5, 0, 0.5], ["In", "3a", 0, 0, 0], ["F", "18h", 0.1278, 0.8722, 0.1842], ["F", "18h", 0.135, 0.865, 0.9419]], "relaxed_in": "r²SCAN+U (U = 1.7 eV on Mn)", "before_relaxation": {"source": "a guess, made by putting other elements into another crystal's structure, and relaxing or resizing it with learned potentials", "space_group": "R-3m", "cell": {"a": 7.485, "c": 19.165}, "sites": [["Cs", "6c", 0, 0, 0.3772], ["Mn", "9d", 0.5, 0, 0.5], ["In", "3a", 0, 0, 0], ["F", "18h", 0.127, 0.873, 0.1833], ["F", "18h", 0.1359, 0.8641, 0.9417]]}}, "values": {"formation_energy_eV_per_atom": -2.972, "energy_above_hull_meV_per_atom": 0, "band_gap_eV": 0.0, "states_at_fermi_level_per_eV_per_atom": 0.015, "unenhanced_sommerfeld_coefficient_mJ_per_K2_per_mol_of_atoms": 0.03, "density_g_per_cm3": 4.12, "volume_Å3_per_atom": 17.33, "magnetic_order": "antiferromagnetic", "kind_of_order_is_decided_in_this_method": false, "net_moment_μB_per_formula_unit": 0.0, "dimensions_of_bonding": 3, "is_polar": false, "nearest_neighbours_Å": {"Mn–F": 1.99, "In–F": 2.08, "Cs–F": 3.29}, "neighbours": {"Cs": "15 F (6 at 3.29 to 3.30 and 9 at 3.73 to 3.78 Å) [3 more F at 4.14 Å]", "Mn": "6 F (4 at 1.99 and 2 at 2.12 Å) [MnF₆ octahedron]", "In": "6 F at 2.08 Å [InF₆ octahedron, angles 86 to 94°]", "F1": "2 Mn at 1.99 Å (141° apart) and 2 Cs at 3.30 and 3.73 Å", "F2": "1 In at 2.08 Å, 1 Mn at 2.12 Å (In–F–Mn 134°) and 3 Cs (1 at 3.29 and 2 at 3.78 Å)"}, "shortest_distances_of_other_pairs_Å": {"Mn–Mn": 3.75, "Mn–In": 3.86}, "lowest_mixture_of_other_formulas": [{"formula": "CsMnInF6", "space_group": "Imma", "share_of_atoms": 0.5, "formation_energy_eV_per_atom": -2.957, "structure_is_from": "Alexandria"}, {"formula": "CsMnF4", "space_group": "P4/n", "share_of_atoms": 0.333, "formation_energy_eV_per_atom": -2.977, "structure_is_from": "the Materials Project"}, {"formula": "MnF2", "space_group": "P4_2/mnm", "share_of_atoms": 0.167, "formation_energy_eV_per_atom": -2.953, "structure_is_from": "the Materials Project"}], "energy_above_that_mixture_meV_per_atom": -9}, "notes_on_the_results": {"notes": ["The states at the Fermi level are averaged over about 0.1 eV. The mesh of k-points doesn't resolve so few, so they and the Sommerfeld coefficient are only rough.", "Through its 6 F, Mn shares corners with 4 Mn (Mn–F–Mn 141°) and 2 In. Through its 6 F, In shares corners with 6 Mn. That count leaves out Cs.", "The relaxed crystal is itself among the listed phases, one built by analogy with a form of Cs₂LiMn₃F₁₂.", "The magnetic order is undecided, since the lowest states are too close to rank with confidence.", "Occupations of the d shells' natural orbitals, out of 1 for each spin, with U = 1.7 eV on Mn: Mn, majority 1.00 × 3, 0.99, 0.79 and minority 0.11, 0.08, 0.04, 0.03 × 2.", "The electrons with a U may settle in several states, and this is the lowest that a search found in this cell.", "Any gap is under 0.05 eV, as the valence and conduction bands touch or nearly do. They are at most 0.03 eV apart.", "The crystal comes out as a metal with its U, which suits insulators: a U favours moments, and an order of charges or orbitals that would open a gap can be missed."]}, "run_times": {"relaxation_and_ground_state": ["The learned potential PET-OMat, first guess at the structure, which DFT may not use (18 atoms): 7 s on 4 vCPUs (Intel Xeon).", "r²SCAN+U single point, 6 runs (spin-polarised): from 16 s (18 atoms, 3×3×3 k-mesh) to 39 s (36 atoms, 16 k-points, light settings) on 4 vCPUs (Intel Xeon), summing to 2.7 min.", "r²SCAN+U single point, 10 runs (spin-polarised): from 13 s (18 atoms, 50 k-points, light settings) to 34 s (36 atoms, 64 k-points) on 16 vCPUs (Intel Xeon), summing to 3.6 min.", "r²SCAN+U search for the lowest filling of the orbitals, 2 runs (spin-polarised, light settings): 25 s (36 atoms, 4 k-points) and 26 s (18 atoms, 2×2×2 k-mesh) on 4 vCPUs (Intel Xeon).", "r²SCAN+U relaxation (18 atoms, 5×5×5 k-mesh, spin-polarised, 6 steps): 30 s on 16 vCPUs (Intel Xeon).", "r²SCAN+U single point with band energies, 3 runs (36 atoms, 64 k-points, spin-polarised): from 21 s (bands at 40 k-points) to 69 s (bands at 23 k-points) on 16 vCPUs, summing to 2.0 min.", "Together these used 1.9 vCPU-hours."]}}